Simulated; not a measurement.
{"material": "amorphous Si₅₈B₃₃Zn₉ oxide", "family": "silicate glasses and oxynitrides", "design": {"base": "Si", "second": "Zn", "second_percent": 9, "third": "B", "third_percent": 33, "fourth": null, "fourth_percent": 0, "nitrogen": 0}, "nominal_atomic_percent": {"B": 12.02, "O": 63.57, "Si": 21.13, "Zn": 3.28}, "method": "One cell of this glass, which learned potentials quenched from the melt and DFT then relaxed. One cell's values scatter about the glass's. Springs kept the hot anions from pairing. So fast a quench leaves more disorder than a real glass has, and the composition may really crystallise or unmix. VASP then calculated the cells in r²SCAN+rVV10 at one k-point, without spin. A cell counts as relaxed if no force is over 0.15 eV/Å. A learned potential proposes how the ions follow a strain or a field, and directions in which it slides are pinned. That can leave one cell's modulus a fifth too high. The moduli are Voigt's averages, an upper bound. Neighbours are counted within 1.32 times the cation's usual distance to its three nearest anions, and their means are over the cations. The mean bond length averages each kind of bond's median. The formation energy is from the elements' crystals and molecules, whose runs had their own cutoff and k-meshes, with no correction. The electrons' responses are plain r²SCAN's. The spectrum is of independent electrons on a finer mesh, with the empty bands raised by HSE06's shift. Tauc's line is fitted where α is 30,000 to 200,000 per cm, and no gap is given where it ends well below the cells' lowest transitions. The index is at 633 nm, from ε∞ in a finite field, with that spectrum's dispersion.", "check_against_measurements": {"summary": "Against measurements on dense films and bulk glasses of oxides and oxynitrides, this method's mean error, and its root-mean-square error in a change, were: density 1% low and 5% (45 cases); Young's modulus 18% low and 21% (29 cases); index 1% high and 3% (34 cases); dielectric constant κ 3% low and 37% (76 cases); Tauc gap 13% low and 23% (31 cases, and 1 with no value). Over amorphous materials of all sorts, they were 1% high and 2% for 50 bond lengths, and 1% high and 13% for 53 coordination numbers. No formation energy or thermal conductivity was compared.", "properties": {"density": {"bar": "met", "least_change_taken_as_resolved": "12%"}, "Young's modulus": {"bar": "missed, with an error in a change of 21% (23% among films), against a bar of 11% and 64% for predicting no change", "least_change_taken_as_resolved": "26%"}, "refractive index": {"bar": "missed, with an error in a change of 4.1% among films, against a bar of 3.5% and 19% for predicting no change", "least_change_taken_as_resolved": "7%"}, "dielectric constant κ": {"bar": "missed, with an error in a change of 37% (45% among films), against a bar of 15% and 90% for predicting no change", "least_change_taken_as_resolved": "57%"}, "Tauc gap": {"bar": "missed, with an error in a change of 23%, against a bar of 9% and 39% for predicting no change", "least_change_taken_as_resolved": "26%"}, "mean bond length": {"bar": "missed, with an error in a change of 2.7% among films, against a bar of 2% and 22% for predicting no change", "least_change_taken_as_resolved": "4%"}, "mean coordination number": {"bar": "missed, with an error in a change of 13% (15% among films), against a bar of 10% and 69% for predicting no change", "least_change_taken_as_resolved": "17%"}}}, "atoms_in_the_cell": {"B": 12, "O": 64, "Si": 21, "Zn": 4}, "density_g_per_cm3": 2.301, "youngs_modulus_gpa": 48.279, "mean_coordination": 3.703, "mean_bond_length_angstrom": 1.599, "formation_energy_ev_per_atom": -2.712, "static_dielectric_constant": 4.067, "refractive_index": 1.485, "tauc_gap_ev": 6.25, "bulk_modulus_gpa": 30.701, "shear_modulus_gpa": 19.5, "electronic_dielectric_constant": 2.181, "hse06_gap_between_levels_at_gamma_ev": 5.492, "failures": [], "structure_from_the_learned_potential": {"cubic_cell_side_angstrom": 11.289, "positions_angstrom": {"B": [[3.15, 5.511, 3.599], [2.886, 10.153, 6.862], [8.962, 0.648, 8.176], [4.258, 8.971, 0.873], [0.39, 9.295, 3.362], [7.9, 0.274, 3.047], [1.988, 1.635, 10.502], [1.348, 10.914, 4.999], [9.738, 10.559, 0.297], [0.119, 1.553, 4.301], [2.506, 10.742, 0.119], [4.546, 2.006, 6.526]], "O": [[9.96, 9.318, 11.108], [2.275, 0.799, 0.245], [2.45, 10.384, 5.595], [1.111, 7.031, 1.091], [4.61, 7.78, 5.985], [9.742, 3.693, 6.911], [1.311, 2.778, 10.77], [0.345, 10.154, 4.409], [6.585, 6.243, 5.503], [5.308, 2.864, 7.262], [8.801, 10.655, 7.718], [10.398, 2.072, 5.028], [10.51, 8.735, 2.9], [1.967, 10.022, 7.865], [6.278, 0.999, 11.08], [5.167, 4.104, 0.621], [8.848, 4.078, 4.339], [0.886, 2.864, 7.629], [5.141, 1.771, 2.125], [4.518, 8.727, 10.815], [10.377, 3.412, 9.513], [4.17, 6.107, 10.407], [0.07, 8.732, 8.979], [7.853, 2.156, 5.841], [1.786, 9.994, 10.541], [9.897, 6.357, 1.796], [3.198, 3.788, 8.503], [8.702, 0.045, 11.187], [8.074, 8.027, 1.749], [5.71, 4.329, 9.349], [2.41, 1.363, 9.239], [10.25, 2.353, 0.668], [7.097, 5.654, 3.07], [10.599, 11.085, 1.223], [11.255, 4.735, 0.367], [6.971, 10.177, 9.544], [1.172, 0.971, 4.958], [4.185, 5.547, 4.534], [6.758, 9.06, 7.147], [10.366, 6.877, 10.55], [8.757, 8.321, 8.897], [4.229, 10.02, 7.139], [8.809, 7.223, 4.147], [7.841, 10.335, 2.475], [6.772, 6.075, 11.015], [1.565, 9.01, 2.763], [4.696, 5.397, 7.114], [2.525, 7.813, 9.283], [6.418, 3.214, 3.975], [2.901, 4.447, 2.849], [2.355, 6.641, 3.47], [10.117, 1.296, 7.88], [0.115, 1.593, 2.935], [8.824, 1.205, 2.65], [5.034, 7.811, 8.536], [3.63, 7.929, 1.588], [5.163, 1.395, 5.482], [6.992, 0.539, 4.001], [6.426, 8.206, 3.673], [3.221, 1.783, 6.801], [8.029, 1.229, 9.011], [7.892, 3.721, 1.749], [3.49, 10.281, 0.952], [5.589, 9.476, 1.507]], "Si": [[7.593, 4.092, 3.295], [10.072, 8.31, 9.848], [7.798, 9.504, 8.307], [6.888, 9.024, 2.336], [10.602, 2.843, 8.007], [7.216, 6.873, 4.178], [10.253, 1.262, 1.852], [5.476, 5.176, 10.743], [5.163, 8.699, 7.203], [2.185, 7.616, 2.2], [4.739, 4.133, 8.104], [6.581, 1.843, 4.856], [4.956, 6.217, 5.77], [4.06, 7.589, 9.798], [9.385, 7.647, 2.683], [2.392, 2.466, 8.032], [7.42, 0.301, 10.214], [11.095, 3.307, 10.966], [9.202, 3.019, 5.533], [1.618, 9.14, 9.17], [11.067, 6.293, 0.602]], "Zn": [[7.917, 5.621, 1.051], [5.016, 0.194, 1.203], [6.436, 2.636, 0.898], [4.083, 3.266, 2.189]]}}, "structure_relaxed_by_dft": {"cubic_cell_side_angstrom": 11.311, "positions_angstrom": {"B": [[3.168, 5.535, 3.596], [2.893, 10.185, 6.892], [8.977, 0.645, 8.196], [4.276, 8.992, 0.853], [0.393, 9.32, 3.347], [7.91, 0.269, 3.048], [1.988, 1.645, 10.55], [1.358, 10.941, 5.008], [9.75, 10.575, 0.299], [0.114, 1.555, 4.311], [2.503, 10.761, 0.128], [4.564, 2.0, 6.56]], "O": [[9.975, 9.333, 11.131], [2.256, 0.795, 0.266], [2.444, 10.403, 5.627], [1.114, 7.035, 1.086], [4.627, 7.804, 5.992], [9.77, 3.688, 6.923], [1.312, 2.791, 10.81], [0.365, 10.181, 4.394], [6.596, 6.256, 5.514], [5.322, 2.884, 7.276], [8.814, 10.673, 7.737], [10.406, 2.057, 5.043], [10.527, 8.75, 2.906], [1.984, 10.068, 7.909], [6.289, 1.003, 11.102], [5.172, 4.114, 0.612], [8.856, 4.075, 4.352], [0.898, 2.848, 7.656], [5.147, 1.782, 2.115], [4.539, 8.747, 10.817], [10.409, 3.405, 9.53], [4.18, 6.129, 10.423], [0.072, 8.752, 9.014], [7.871, 2.145, 5.855], [1.777, 10.009, 10.58], [9.912, 6.371, 1.8], [3.217, 3.79, 8.523], [8.705, 0.032, 11.213], [8.09, 8.04, 1.744], [5.724, 4.362, 9.365], [2.428, 1.376, 9.289], [10.266, 2.354, 0.664], [7.105, 5.653, 3.079], [10.61, 11.108, 1.227], [11.253, 4.745, 0.366], [6.977, 10.199, 9.555], [1.175, 0.978, 4.966], [4.197, 5.58, 4.539], [6.773, 9.079, 7.159], [10.376, 6.893, 10.579], [8.773, 8.34, 8.921], [4.239, 10.038, 7.164], [8.816, 7.231, 4.144], [7.85, 10.343, 2.49], [6.781, 6.1, 11.06], [1.562, 9.033, 2.727], [4.692, 5.413, 7.121], [2.535, 7.844, 9.299], [6.429, 3.21, 3.99], [2.924, 4.464, 2.85], [2.375, 6.671, 3.458], [10.138, 1.292, 7.903], [0.099, 1.601, 2.942], [8.831, 1.199, 2.64], [5.045, 7.82, 8.538], [3.636, 7.948, 1.561], [5.187, 1.39, 5.517], [6.999, 0.543, 4.0], [6.434, 8.208, 3.664], [3.245, 1.761, 6.852], [8.045, 1.227, 9.035], [7.906, 3.726, 1.753], [3.514, 10.306, 0.933], [5.608, 9.487, 1.492]], "Si": [[7.605, 4.089, 3.304], [10.089, 8.327, 9.871], [7.811, 9.519, 8.325], [6.899, 9.035, 2.331], [10.63, 2.839, 8.022], [7.224, 6.878, 4.181], [10.267, 1.267, 1.854], [5.487, 5.199, 10.764], [5.177, 8.721, 7.213], [2.194, 7.638, 2.183], [4.754, 4.155, 8.118], [6.595, 1.838, 4.87], [4.965, 6.236, 5.78], [4.072, 7.608, 9.803], [9.402, 7.668, 2.685], [2.407, 2.464, 8.066], [7.431, 0.298, 10.235], [11.113, 3.313, 10.991], [9.219, 3.013, 5.546], [1.618, 9.169, 9.198], [11.083, 6.303, 0.603]], "Zn": [[7.939, 5.636, 1.065], [5.036, 0.193, 1.205], [6.452, 2.642, 0.892], [4.102, 3.284, 2.177]]}}, "run_times": ["melt and quench on the learned potential PET-MAD-S 1.6 (with VASP's single points, to correct its pressure), 6 runs (99 to 101 atoms): 3,593 to 8,481 s each on 4 vCPUs (AMD EPYC, Intel Xeon).", "r²SCAN+rVV10 relaxation in VASP, 6 runs (99 to 101 atoms): 670 to 1,212 s each on 16 vCPUs (AMD EPYC, Intel Xeon).", "r²SCAN response to a field in VASP, 4 runs (99 to 101 atoms): 991 to 2,190 s each on 16 vCPUs (AMD EPYC, Intel Xeon).", "r²SCAN+rVV10 force constants in VASP, 4 runs (99 to 101 atoms): 915 to 1,296 s each on 16 vCPUs (Intel Xeon).", "r²SCAN+rVV10 elastic constants in VASP, 5 runs (99 to 101 atoms): 2,158 to 2,965 s each on 16 vCPUs (AMD EPYC, Intel Xeon).", "HSE06 levels in VASP, 4 runs (99 to 101 atoms): 145 to 199 s each on 16 vCPUs (AMD EPYC, Intel Xeon).", "r²SCAN optical spectrum in VASP, 4 runs (99 to 101 atoms): 432 to 825 s each on 16 vCPUs (AMD EPYC, Intel Xeon).", "r²SCAN response to a field in VASP (again, by damped steps, as the Born charges had missed their sum rule), 3 runs (99 to 101 atoms): 1,603 to 3,248 s each on 16 vCPUs (AMD EPYC, Intel Xeon).", "r²SCAN+rVV10 elastic constants in VASP, with no result: 2,060 s on 16 vCPUs (Intel Xeon)."]}